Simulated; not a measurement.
{"formula": "Sr3PbH2", "space_group": "Cmcm", "property": "spin–orbit splittings at the band edges", "method": {"name": "r²SCAN with spin–orbit coupling", "program": "dft", "known_error": "In our tests on 11 semiconductors with no atom heavier than tellurium, r²SCAN's split-off energies were typically 5% under the measured ones (in Carrier and Wei, arXiv:cond-mat/0403409), while its gaps are usually too narrow, and its spin splittings have had only one test against measurement (Sakano et al., arXiv:1205.3005)."}, "notes": ["The bands, and so the gap, were made self-consistent with spin–orbit coupling, with no atom moved.", "The crystal has an inversion, which with time reversal keeps every level twofold, so no band's spins are split.", "The remaining notes are on the crystal's structure and ground state.", "The ground state's two gaps alone don't show whether spin–orbit coupling has inverted the bands.", "Without spin–orbit coupling, the gap in r²SCAN+rVV10 of a compound of Pb, Bi or Po can be far wider than the real one, as it is in PbTe and Bi₂Te₃.", "With spin–orbit coupling a gap in r²SCAN+rVV10 is usually too narrow, unless the bands are inverted, so it needn't be nearer the real one than the gap without."], "caution": "Some of these results are doubtful; see the notes after them.", "structure": {"cell": {"a": 9.504, "b": 12.29, "c": 5.551}, "sites": [["Sr", "4c", 0, 0.1097, 0.25], ["Sr", "8g", 0.2018, 0.3866, 0.25], ["Pb", "4c", 0, 0.6961, 0.25], ["H", "8e", 0.1524, 0, 0]], "relaxed_in": "r²SCAN+rVV10", "starting_structure": "a calculated one, made by putting other elements into a structure from the Materials Project or the Crystallography Open Database and relaxing it with the learned potential PET-OMat"}, "values": {"r²SCAN_gap_without_the_coupling_eV": 0.4, "r²SCAN_gap_with_the_coupling_eV": 0.19, "valence_top_at": "Γ", "conduction_bottom_at": "Γ", "valence_spin_splitting_meV": 0, "valence_spin_splitting_coefficient_α_eV_Å": 0, "conduction_spin_splitting_meV": 0, "conduction_spin_splitting_coefficient_α_eV_Å": 0}, "ground_state": {"method": "r²SCAN+rVV10", "program": "dft", "energy_above_hull_meV_per_atom": 0, "magnetic_order": "none"}, "notes_on_the_results": {"notes": ["In so narrow a gap the coupling may have inverted the bands, which this calculation doesn't check.", "Without the coupling, neither edge is a threefold level that lies clear of the other bands, so no split-off energy is given."]}, "run_times": {"this_property": ["r²SCAN single point, 2 runs (12 atoms): 5 s (32 k-points) and 10 s (120 k-points) on 4 vCPUs.", "r²SCAN single point with band energies (12 atoms, 80 k-points, bands at 86 k-points): 5 s on 16 vCPUs (AMD EPYC).", "r²SCAN single point with band energies (12 atoms, 80 k-points, bands at 4 k-points): 11 s on 4 vCPUs (Intel Xeon).", "r²SCAN+SOC single point with band energies (12 atoms, 54 k-points, with a search for the band edges over many further k-points): 8 s on 16 vCPUs (AMD EPYC).", "Together these used 5.2 vCPU-minutes."]}}